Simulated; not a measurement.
{"fragment": "C2H5", "formula": "C2H5", "face": "tetragonal MoSi₂(110)", "about": "Part of a network of reactions for the thermal atomic layer deposition of MoSi2 on itself. The slab was cut from the crystal at rev-vdW-DF2's lattice (a = 3.215, c = 7.867 Å), and is 6.8 Å thick, with its lowest 50% of atoms held and Mo and Si outermost. In rev-vdW-DF2 its surface energy is 8% above that of the lowest face that was tried, (112), at chemical potentials midway between those of the film's equilibria with its two neighbouring solids. In rev-vdW-DF2's tests of this slab with Cl, CO and an adatom, a finer k-mesh than the energies' moved an energy of adsorption by up to 0.005 eV (0.2%), a wider cell (where the site was the same) by 0.007 eV (0.3%), and more held layers by 0.04 eV (2.1%), where the percentages are of those energies' mean size. The film is taken to be this form of the crystal, though it may grow in another, or be amorphous.", "method": "Plane-wave PAW DFT. rev-vdW-DF2 made the structures and vibrations, from starts that learned potentials proposed, and r²SCAN+rVV10, optB88-vdW and RPBE are single points on those structures. optB88-vdW is close kin to rev-vdW-DF2, so their agreement shows little, and RPBE has no dispersion, so it binds large fragments too weakly. A star marks what is adsorbed. Each fragment is alone in its cell on a clean face, where a film that grows is crowded and rough. Energies are electronic, with no zero-point energy unless they say so. The slab is Mo28Si56, with its lowest 42 atoms held, in a cell of 1.25 nm² by 25 Å, with a dipole correction. Its k-mesh is 2×2 shifted for structures and 3×3 for energies, which are extrapolated from a Gaussian smearing of 0.2 eV. Each energy had a search for lower electronic states. rev-vdW-DF2's also tested for a magnet, and the other methods have spin only where it found one. Free molecules and solids were relaxed in rev-vdW-DF2 too, in cells and meshes of their own, and each method has one cutoff for them and the slab. Atoms count as bonded within 1.22 times the sum of their covalent radii plus 0.1 Å, and hollows of different stacking aren't told apart. Wavenumbers are with the slab held still, so by the reduced mass the stretch of a bond to one of its atoms is too low, by up to about half where that atom is much the lighter.", "search": "The learned potential PET-MAD relaxed 40 starts, which were made by docking it at random sites. It then tried 16 changes to the lowest. Another learned potential relaxed 96 more starts. DFT relaxed 5 of the proposed structures.", "known_errors": ["Against 9 binding energies of H, O and small molecules on Ru, Rh and Ir, derived from measurements, the mean absolute error was 0.33 eV (29% of the mean size) in rev-vdW-DF2, 0.49 (43%) in r²SCAN+rVV10, 0.33 (29%) in optB88-vdW and 0.29 (25%) in RPBE. In rev-vdW-DF2, all of them were too strong. RPBE's error is mostly that of NH₃ and two alkanes, which it binds too weakly or not at all. In rev-vdW-DF2, 7 differences between them of over 0.2 eV (0.61 on average) were 25% off, and 100% had the right sign. So rev-vdW-DF2 missed our pass mark (0.2 eV and 25%, with differences under 50% off and 85% right in sign). Trends between faces are barely tested. No measured case had a halogen, a precursor or a large ligand, or was on Mo or a compound.", "A random 75 early fragments were searched again, about three times as hard and from another seed. In rev-vdW-DF2 that found a state over 0.1 eV lower (3% of a mean formation energy) in 6 of them, by at most 0.8 eV. The larger ones among them had had about 50 to 65 starts on PET-MAD, where later ones have 112."], "first_starts_that_became_something_else_on_PET-MAD": {"C2H4* + H*": 2}, "formation_energy_eV": {"reaction": "2 CH4(g) → C2H5* + 1.5 H2(g)", "rev-vdW-DF2": 1.02, "r²SCAN+rVV10": 1.16, "optB88-vdW": 0.94, "RPBE": 1.75, "range": "0.81 eV, 67% of their mean size (0.22 eV without RPBE)", "signs": "agree"}, "in_rev-vdW-DF2": {"bonded": "C to 1 Si", "bonds_to_the_slab_Å": {"C1–Si(s)": [1.94]}, "own_bonds_Å": {"C1–H2": 1.1, "C1–H3": 1.1, "C1–C4": 1.53, "C4–H5": 1.1, "C4–H6": 1.13, "C4–H7": 1.1}, "bader_charge_e": -0.63, "bader_charges_e": {"C1": -0.58, "H2": -0.01, "H3": -0.0, "C4": 0.01, "H5": 0.01, "H6": -0.07, "H7": 0.02}, "work_function_eV": {"clean": 4.45, "with_it": 4.19}, "largest_move_of_a_slab_atom_Å": 0.52, "poses_and_their_eV_above_it_on_the_structures_mesh": [["C to 1 Si", 0.0], ["C to 1 Mo and 1 Si; H to 1 Mo", 0.02], ["C to 1 Mo", 0.11]], "structure_Å": "C1 0.00 0.00 2.42; H2 0.00 1.07 2.71; H3 -0.82 -0.47 2.99; C4 1.34 -0.65 2.77; H5 1.32 -1.74 2.68; H6 2.18 -0.25 2.13; H7 1.68 -0.40 3.79; Si(s) -0.38 -0.04 0.52"}, "run_times": ["a search for a fragment's poses with the learned potential PET-MAD (91 atoms): 164 s on 16 vCPUs (AMD EPYC).", "relaxations with a learned potential, and not DFT (91 atoms): 9 s on one shared H100.", "rev-vdW-DF2 relaxation of a slab, 6 runs (84 to 91 atoms): 23 to 537 s each on 16 vCPUs (AMD EPYC, Intel Xeon).", "rev-vdW-DF2 single point on a slab, with a search for lower electronic states, 4 runs (84 to 91 atoms): 23 to 605 s each on 16 vCPUs (AMD EPYC, Intel Xeon).", "r²SCAN+rVV10 single point on a slab, with a search for lower electronic states, 2 runs (84 to 91 atoms): 89 to 611 s each on 16 vCPUs (AMD EPYC, Intel Xeon).", "optB88-vdW single point on a slab, with a search for lower electronic states, 2 runs (84 to 91 atoms): 34 to 67 s each on 16 vCPUs (AMD EPYC).", "RPBE single point on a slab, with a search for lower electronic states, 2 runs (84 to 91 atoms): 37 to 38 s each on 16 vCPUs (AMD EPYC).", "rev-vdW-DF2 force constants of an adsorbate by finite differences in the DFT code, 2 runs (91 atoms): 319 to 527 s each on 16 vCPUs (AMD EPYC, Intel Xeon)."]}